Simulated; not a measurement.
{"formula": "CaCuGa", "space_group": "Pnma", "property": "optical response and colour of a metal", "method": {"name": "r²SCAN", "program": "dft", "known_error": "In our tests on 21 metals, its reflectance near 633 nm missed the measured one by 4 percentage points in the median, but by 19 to 28 in copper, TiN and AuAl₂, and in an earlier test by 38 in VN."}, "notes": ["The spectrum is that of independent particles, without local fields or spin–orbit coupling. The free electrons' damping isn't calculated, but taken as 0.1 eV. The transitions between bands are smeared by 0.1 eV, and their lifetimes, which would smooth peaks and dips, are left out.", "A reflectance is a flat surface's at normal incidence, and the colour is that of its mirror reflection in daylight. They and ε are means over polarisations. The film is free-standing and has that mean ε, and the sunlight is AM1.5G. The sphere is far smaller than the wavelength, and a value for a range is a mean over photon energy. The dip is the lowest clear local minimum from 390 to 750 nm, and its place is only rough.", "r²SCAN puts the filled d bands of Cu too high, so any transitions from them begin too low, in a true metal by some tenths of an eV.", "The lowest plasmon is taken as the first energy at which ε₁ rises through zero with an ε₂ under 2, or under 5 if that zero is sharp. The strongest peak of energy loss can lie far higher. Over 8 eV ε₁ often grazes zero, so the plasmon can be many eV wide, and another zero could have counted. Its energy hasn't been tested against measurement."], "values": {"unscreened_plasma_energy_of_free_electrons_eV": 4.15, "least_unscreened_plasma_energy_over_polarisations_eV": 3.5, "polarisation_of_plasmon_and_onset": "along b", "lowest_plasmon_eV": 12.57, "interband_onset_eV": null, "reflectance_percent": {"450 nm": 60, "550 nm": 60, "633 nm": 57, "650 nm": 57}, "permittivity_at_633_nm": {"ε1": -3.8, "ε2": 16}, "dip_in_reflectance": {"wavelength_nm": 610, "reflectance_percent": 56}, "interband_ε2": {"0.5 eV": 62, "0.75 eV": 49, "1 eV": 37, "1.25 eV": 24, "1.5 eV": 17, "2 eV": 16, "3 eV": 8.1, "5 eV": 5.3}, "plasmonic_quality_−ε1/ε2_at_633_nm": 0.24, "colour_CIELAB": {"L*": 81, "a*": -2, "b*": 0, "C*": 2}, "sunlight_absorbed_by_an_opaque_piece_percent": 36, "daylight_through_a_10_nm_film_percent": 26, "width_of_hyperbolic_range_eV": 0.0, "absorption_of_a_small_sphere_in_water_um2_per_um3": {"400 to 700 nm": 21, "700 to 1350 nm": 6.0}, "mean_interband_ε2_from_800_to_2500_nm": 36}, "structure": {"cell": {"a": 7.184, "b": 4.431, "c": 7.284}, "sites": [["Ca", "4c", 0.0102, 0.25, 0.1925], ["Cu", "4c", 0.3114, 0.25, 0.9078], ["Ga", "4c", 0.1763, 0.25, 0.5831]], "relaxed_in": "r²SCAN", "starting_structure": "a calculated one from the Open Quantum Materials Database"}, "ground_state": {"method": "r²SCAN", "program": "dft", "energy_above_hull_meV_per_atom": 0, "magnetic_order": "none"}, "notes_on_the_results": {"notes": ["The free electrons' plasma energy is 4.15 eV (3.5 along a, 4.5 along b and 4.3 along c). The plasmon is given for light polarised along b, where the crystal conducts best. With the transitions between bands, the lowest plasmon lies at 12.57 eV, where that polarisation's ε₁ rises through zero and ε₂, with the free electrons' part, is 0.46.", "For light polarised along b, the ε₂ of the transitions between bands is already over 1 at 0.3 eV, the lowest energy that is looked at, so no onset is given. A clear window, in which it stays under 1 just above the plasmon, is looked for only where the plasmon lies under 5 eV.", "At 633 nm, by axis, ε is 2.1 + 19i along a, −8.6 + 15i along b and −5.0 + 14i along c. Depending on the polarisation, it reflects 51% along a, 63% along b and 56% along c, a contrast of 12 points.", "The absorption of a small sphere of it in water has no strong, clear peak between 0.5 and 5 eV, but rises to 90 μm² per μm³ by 5 eV. The sphere's plasmon needs ε₁ near −3.5 and a small ε₂.", "From 1.75 eV to 2.09 eV, ε₁ is negative for one polarisation and positive for another. But to count as hyperbolic it has to be larger in size than ε₂ in both, and no such range is 0.05 eV wide. Within that stretch it comes nearest at 1.92 eV, where ε is 2.0 + 18i along a, −8.8 + 17i along b and −6.0 + 14i along c."]}, "run_times": {"this_property": ["r²SCAN single point with independent-particle optics (12 atoms, 250 k-points, 174 bands, k·p interpolation between the k-points): 2.5 min on 4 vCPUs (AMD EPYC)."]}}